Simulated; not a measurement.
{"formula": "ZnTiSb2O6", "space_group": "P1", "property": "large polarons", "method": {"name": "r²SCAN, by Fröhlich's model and Feynman's solution of it, from the band masses, the Born charges and the vibrations at Γ", "program": "dft", "known_error": "In our tests on six simple semiconductors and halides, the electrons' coupling lay within 20% of the value that follows from measurements in five (listed by Devreese, arXiv:cond-mat/0004497) and was half of it in CuCl (whose measured phonon we took from memory), and holes, edges of d or f bands and compounds of Pb, Bi or Po weren't tested."}, "notes": ["Spin–orbit coupling is left out. Where an edge is made of the levels of Sb, other than s levels, it can change that carrier's mass severalfold, and the other values change with the mass.", "Masses are in electron masses, at the polar phonons' energy from each band edge, and α is the Fröhlich coupling. The model leaves out short-range forces, which can trap a carrier whatever its α.", "Here k is in the reciprocal vectors of the cell that is given.", "The remaining notes are on the crystal's structure and ground state.", "The gap in r²SCAN is typically 20 to 30% too narrow, by our tests."], "caution": "Some of these results are doubtful; see the notes after them.", "structure": {"cell": {"a": 5.383, "b": 5.403, "c": 5.868, "alpha": 116.13, "beta": 113.65, "gamma": 91.84}, "sites": [["Zn", "1a", 0, 0, 0], ["Ti", "1a", 0.4858, 0.4484, 0.9703], ["Sb", "1a", 0.3461, 0.7213, 0.5621], ["Sb", "1a", 0.8652, 0.3061, 0.5548], ["O", "1a", 0.1335, 0.2289, 0.8601], ["O", "1a", 0.1585, 0.258, 0.4075], ["O", "1a", 0.178, 0.6877, 0.8367], ["O", "1a", 0.6268, 0.1341, 0.8705], ["O", "1a", 0.6402, 0.6235, 0.3508], ["O", "1a", 0.6665, 0.6425, 0.8399]], "relaxed_in": "r²SCAN", "starting_structure": "a calculated one from the Alexandria database"}, "values": {"electron_frohlich_coupling": null, "electron_polaron_binding_meV": null, "electron_polaron_mass_m_e": null, "hole_frohlich_coupling": null, "hole_polaron_binding_meV": null, "hole_polaron_mass_m_e": null, "mean_longitudinal_polar_phonon_meV": 54}, "ground_state": {"method": "r²SCAN", "program": "dft", "energy_above_hull_meV_per_atom": 77, "magnetic_order": "none"}, "notes_on_the_results": {"notes": ["ε∞ is 4.99 and ε₀ is 27.4, and 1/ε∞ − 1/ε₀, as a mean over directions, is 0.160. The longitudinal polar modes that screen most lie between 19 and 95 meV. One mean stands for them only roughly.", "Electrons, at the zone-boundary point k = (0, 0.5, 0): the conductivity mass is 1.6, and α uses ⟨√m⟩² = 1.8. Summed over the polar modes, α is 3.54, and with a mean phonon of 54 meV the length √(ħ/2mω) is 6.3 Å. The polaron is bound by 201 meV, and its mass is 4.0. With the band's anisotropy, the coupling is taken to add to the polaron's mass as α = 3.95 would in a round band. By direction and band, the masses run from about 1.1 to 5.1 or more, so one mass stands for them only roughly. None of these numbers for the electrons counts as a value, since in r²SCAN another valley at the zone-boundary point k = (0.5, 0, 0), or a flat stretch of the band, lies within 0.05 eV of their edge, and the model leaves that out.", "Holes, at a point near k = (−0.55, 0.42, 0.2): the conductivity mass is 1.9, and α uses ⟨√m⟩² = 2.6. Summed over the polar modes, α is 4.35, and with a mean phonon of 53 meV the length √(ħ/2mω) is 5.3 Å. The polaron is bound by 245 meV, and its mass is 10. With the band's anisotropy, the coupling is taken to add to the polaron's mass as α = 5.58 would in a round band. By direction and band, the masses run from about 0.94 to 13 or more, so one mass stands for them only roughly. The polaron's mass is unsure, since at so strong a coupling it rises steeply with any error in α, and the carrier may trap itself. None of these numbers for the holes counts as a value, since in r²SCAN another valley at the zone-boundary point k = (0, 0.5, 0), or a flat stretch of the band, lies within 0.05 eV of their edge, and the model leaves that out."]}, "run_times": {"this_property": ["r²SCAN DFPT Γ-point phonons, permittivity and Born charges with their ground state (10 atoms, 120 k-points, further k-points of its own for the field's response): 38 s on 16 vCPUs (AMD EPYC).", "r²SCAN single point with band energies, 2 runs (10 atoms, 72 k-points): 8 s (bands at 393 k-points) and 9 s (bands at 189 k-points) on 16 vCPUs (AMD EPYC).", "r²SCAN single point with band energies, 6 runs (10 atoms, 72 k-points): from 5 s to 16 s (both of those: bands at 7 k-points) on 4 vCPUs, summing to 50 s.", "Together these used 18 vCPU-minutes."]}}